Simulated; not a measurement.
{"formula": "Sc4Sb2O", "space_group": "I4/mmm", "property": "Mössbauer parameters", "of": {"nucleus": "121Sb"}, "method": {"name": "r²SCAN", "program": "dft", "known_error": "In our tests its isomer shifts missed 16 measured ones by 0.5 mm/s on average, and its quadrupole couplings missed 83 measured ones of various elements, three of them Sb's, by 10% in the median."}, "notes": ["The parameters are for atoms at rest. Velocities are for the γ ray of 37.13 keV. The coupling is eQVzz, for the ground level's tabulated quadrupole moment Q of −543 mb (Stone, IAEA, INDC(NDS)-0833, 2021).", "The isomer shift is against InSb, from the density at the nucleus by a straight line that is fitted to the measured shifts of 16 sites. In our tests that line put InSb itself at +0.47 mm/s, and not at zero. How well it ranks similar crystals hasn't been tested.", "Spin–orbit coupling is left out, which can move the gradients at and beside Sb. In our tests it moved some heavy elements' by next to nothing, and Bi's in Bi₂Se₃ by over half."], "caution": "Some of these results are doubtful; see the notes after them.", "structure": {"cell": {"a": 4.204, "c": 15.863}, "sites": [["Sc", "4c", 0, 0.5, 0], ["Sc", "4e", 0, 0, 0.1764], ["Sb", "4e", 0, 0, 0.3608], ["O", "2a", 0, 0, 0]], "relaxed_in": "r²SCAN", "starting_structure": "a calculated one from the Alexandria database"}, "values": {"sites": {"Sb": {"isomer_shift_mm_per_s": 2.13, "quadrupole_coupling_mm_per_s": -0.08, "Vzz_1e21_V_per_m2": 0.176, "asymmetry": 0, "Vzz_axis": "along c (towards a neighbouring Sc)"}}}, "ground_state": {"method": "r²SCAN", "program": "dft", "energy_above_hull_meV_per_atom": 89, "magnetic_order": "none"}, "notes_on_the_results": {"notes": ["At Sb, a coarser mesh of k-points changes the quadrupole coupling by 0.01 mm/s.", "By Löwdin's projections, Sb's valence shell holds 1.54 s and 4.10 p electrons, of which the p orbital along the axis of Vzz holds 1.36 electrons, and the two across it 1.37 each on average. These counts move charge from anions to cations, so they compare only between sites with like neighbours, and to about 0.03 electron. In our tests an imbalance of under 0.2 electron followed the gradient poorly. In a few test crystals an s electron was worth about −19 mm/s of shift, and a p electron +1."]}, "run_times": {"this_property": ["r²SCAN single point with electric field gradients (7 atoms, 3,087 k-points): 10 s on 16 vCPUs (AMD EPYC).", "r²SCAN single point with electric field gradients (7 atoms, 1,600 k-points): 22 s on 4 vCPUs (AMD EPYC).", "r²SCAN single point (7 atoms, 800 k-points): 9 s on 4 vCPUs (AMD EPYC).", "Together these used 4.7 vCPU-minutes."]}}